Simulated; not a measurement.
{"formula": "BaMnGa3", "space_group": "Pm-3m", "property": "relaxed structure and formation energy", "method": {"name": "r²SCAN", "program": "dft", "known_error": "On magnetic metals in our tests, it missed measured formation enthalpies by 0.08 eV per atom and volumes by 2% on average. Its competing phases and elements may have used any of our builds. Put on one zero, their energies agreed within 0.13 meV per atom in nine of ten, but about one magnetic run in fifty ended in another state."}, "notes": ["A learned potential took the relaxation's first steps, and DFT finished it. No distortion of lower symmetry was looked for, except any that an order of spins or orbitals brings, so the crystal may be unstable against one.", "The hull is built from a list of measured and predicted phases of these elements, in the same method. Most of those were relaxed by a learned potential and then loosely by DFT, which in a few left the potential's cell as it was.", "In our tests the cohesive energies of 22 transition metals missed by 0.4 eV per atom on average, and a compound carries its elements' errors in proportion.", "The states at the Fermi level are averaged over about 0.1 eV.", "The formation energy is relative to bcc Ba, antiferromagnetic δ-Mn (lower in r²SCAN than its usual form) and α-Ga.", "Our list of phases has no other structure of this formula, so none was compared.", "r²SCAN can give a metal moments that are too large, or that the real one lacks, and can choose the wrong order."], "structure": {"cell": {"a": 4.821}, "sites": [["Ba", "1a", 0, 0, 0], ["Mn", "1b", 0.5, 0.5, 0.5], ["Ga", "3c", 0, 0.5, 0.5]], "relaxed_in": "r²SCAN", "before_relaxation": {"source": "a calculated one from the Alexandria database", "space_group": "Pm-3m", "cell": {"a": 4.691}, "sites": [["Ba", "1a", 0, 0, 0], ["Mn", "1b", 0.5, 0.5, 0.5], ["Ga", "3c", 0, 0.5, 0.5]]}}, "values": {"formation_energy_eV_per_atom": -0.366, "energy_above_hull_meV_per_atom": 81, "cohesive_energy_eV_per_atom": 3.12, "band_gap_eV": 0.0, "states_at_fermi_level_per_eV_per_atom": 0.09, "unenhanced_sommerfeld_coefficient_mJ_per_K2_per_mol_of_atoms": 0.21, "density_g_per_cm3": 5.95, "volume_Å3_per_atom": 22.41, "magnetic_order": "antiferromagnetic", "kind_of_order_is_decided_in_this_method": true, "net_moment_μB_per_formula_unit": 0.0, "dimensions_of_bonding": 3, "is_polar": false, "nearest_neighbours_Å": {"Mn–Ga": 2.41, "Ba–Ga": 3.41}, "neighbours": {"Ba": "12 Ga at 3.41 Å [cuboctahedron]", "Mn": "6 Ga at 2.41 Å [octahedron]", "Ga": "2 Mn at 2.41 Å (180° apart), 4 Ba at 3.41 Å and 8 Ga at 3.41 Å"}, "lowest_mixture_of_other_formulas": [{"formula": "BaGa2", "space_group": "P6/mmm", "share_of_atoms": 0.4, "formation_energy_eV_per_atom": -0.577, "structure_is_from": "the Materials Project"}, {"formula": "BaGa4", "space_group": "I4/mmm", "share_of_atoms": 0.333, "formation_energy_eV_per_atom": -0.509, "structure_is_from": "the Materials Project"}, {"formula": "Mn3Ga", "space_group": "I4/mmm", "share_of_atoms": 0.267, "formation_energy_eV_per_atom": -0.172, "structure_is_from": "the Materials Project"}], "energy_above_that_mixture_meV_per_atom": 81}, "notes_on_the_results": {"notes": ["It has no gap, as the valence and conduction bands overlap, by at least 0.28 eV."]}, "run_times": {"relaxation_and_ground_state": ["The learned potential PET-OMat, first guess at the structure, which DFT may not use (5 atoms): 8 s on 4 vCPUs (AMD EPYC).", "r²SCAN single point, 13 runs: from 5 s (5 atoms, 5×5×5 k-mesh, spin-polarised) to 16 s (10 atoms, 250 k-points, spin-polarised, light settings) on 4 vCPUs (AMD EPYC), summing to 2.1 min.", "r²SCAN relaxation (5 atoms, 500 k-points, spin-polarised, 5 steps): 13 s on 4 vCPUs (AMD EPYC).", "r²SCAN relaxation (10 atoms, 6×6×6 k-mesh, spin-polarised, 4 steps): 9 s on 16 vCPUs (AMD EPYC).", "r²SCAN single point with band energies, 4 runs (10 atoms, 432 k-points, spin-polarised): from 10 s (bands at 47 k-points) to 23 s (bands at 136 k-points) on 16 vCPUs (AMD EPYC), summing to 54 s.", "Together these used 27 vCPU-minutes."]}}